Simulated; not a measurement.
{"formula": "Cu2PdSn", "space_group": "Pmmn", "property": "relaxed structure and formation energy", "method": {"name": "r²SCAN", "program": "dft", "known_error": "On alloys and other crystals with few anions or none in our tests, it missed measured formation enthalpies by 0.05 eV per atom and volumes by 1.5% on average. Its competing phases and elements may have used any of our builds. Put on one zero, their energies agreed within 0.13 meV per atom in nine of ten, but about one magnetic run in fifty ended in another state."}, "notes": ["A learned potential took the relaxation's first steps, and DFT finished it. No distortion of lower symmetry was looked for, except any that an order of spins or orbitals brings, so the crystal may be unstable against one.", "The values with spin–orbit coupling rest on a further run, with no atom moved. All the others leave it out.", "The hull is built from a list of measured and predicted phases of these elements, in the same method. Most of those were relaxed by a learned potential and then loosely by DFT, which in a few left the potential's cell as it was.", "In our tests the cohesive energies of 22 transition metals missed by 0.4 eV per atom on average, and a compound carries its elements' errors in proportion.", "The states at the Fermi level are averaged over about 0.1 eV.", "The formation energy is relative to fcc Cu, fcc Pd (ferromagnetic in r²SCAN, unlike the real metal; the moments lower that metal by about 10 meV per Pd atom) and grey Sn.", "Our list of phases has no other structure of this formula, so none was compared.", "r²SCAN puts grey tin, the reference for Sn, about 0.1 eV per atom too far below white tin, the metal (against the real difference in Mehl et al., arXiv:2010.07168). So a metal's formation energy can be about 0.1 eV too high for each Sn atom, as our fit to measured intermetallics also finds, with a wide scatter. That changes its energy above the hull only where elemental Sn is a competing phase."], "values": {"formation_energy_eV_per_atom": -0.176, "energy_above_hull_meV_per_atom": 75, "cohesive_energy_eV_per_atom": 3.96, "band_gap_eV": 0.0, "states_at_fermi_level_per_eV_per_atom": 0.35, "unenhanced_sommerfeld_coefficient_mJ_per_K2_per_mol_of_atoms": 0.81, "density_g_per_cm3": 9.95, "volume_Å3_per_atom": 14.69, "magnetic_order": "none", "formation_energy_with_spin_orbit_eV_per_atom": -0.173, "band_gap_with_spin_orbit_eV": 0.0, "states_at_fermi_level_with_spin_orbit_per_eV_per_atom": 0.35, "dimensions_of_bonding": 3, "is_polar": false, "nearest_neighbours_Å": {"Cu–Cu": 2.64, "Cu–Sn": 2.7, "Cu–Pd": 2.72}, "neighbours": {"Cu": "4 Cu (2 at 2.64, 1 at 2.74 and 1 at 2.78 Å), 4 Sn (1 at 2.70, 2 at 2.73 and 1 at 2.87 Å) and 4 Pd (1 at 2.72, 2 at 2.76 and 1 at 2.83 Å) [anticuboctahedron]", "Pd": "8 Cu (2 at 2.72, 4 at 2.76 and 2 at 2.83 Å) and 4 Sn (2 at 2.73 and 2 at 2.76 Å) [anticuboctahedron]", "Sn": "8 Cu (2 at 2.70, 4 at 2.73 and 2 at 2.87 Å) and 4 Pd (2 at 2.73 and 2 at 2.76 Å) [anticuboctahedron]"}, "shortest_distances_of_other_pairs_Å": {"Pd–Pd": 3.87, "Sn–Sn": 3.9}, "lowest_mixture_of_other_formulas": [{"formula": "PdSn", "space_group": "Pnma", "share_of_atoms": 0.5, "formation_energy_eV_per_atom": -0.503, "structure_is_from": "the Materials Project"}, {"formula": "Cu", "share_of_atoms": 0.5}], "energy_above_that_mixture_meV_per_atom": 75}, "structure": {"origin_choice": 2, "cell": {"a": 4.411, "b": 5.515, "c": 4.832}, "sites": [["Cu", "4e", 0.25, 0.0019, 0.1506], ["Pd", "2a", 0.25, 0.25, 0.663], ["Sn", "2b", 0.25, 0.75, 0.6712]], "relaxed_in": "r²SCAN", "before_relaxation": {"source": "a calculated one from the Open Quantum Materials Database", "space_group": "Pmmn", "origin_choice": 2, "cell": {"a": 4.454, "b": 5.554, "c": 4.91}, "sites": [["Cu", "4e", 0.25, 0.0019, 0.1486], ["Pd", "2a", 0.25, 0.25, 0.6633], ["Sn", "2b", 0.25, 0.75, 0.6671]]}}, "notes_on_the_results": {"notes": ["No lower state came from starting with parallel or opposed spins."]}, "run_times": {"relaxation_and_ground_state": ["The learned potential PET-MAD, first guess at the structure, which DFT may not use (8 atoms): 17 s on 4 vCPUs (Intel Xeon).", "r²SCAN single point, 7 runs (8 atoms): from 9 s (256 k-points, light settings) to 23 s (256 k-points, spin-polarised, light settings) on 4 vCPUs (AMD EPYC), summing to 1.8 min.", "r²SCAN single point, 4 runs (16 atoms, 128 k-points, spin-polarised, light settings): 13 to 20 s each on 16 vCPUs (AMD EPYC), summing to 65 s.", "r²SCAN relaxation, 2 runs (8 atoms, 5 steps): 11 s (336 k-points) and 15 s (756 k-points) on 16 vCPUs (AMD EPYC).", "r²SCAN single point with band energies (8 atoms, 360 k-points, bands at 320 k-points): 11 s on 16 vCPUs (AMD EPYC).", "r²SCAN single point with density of states (8 atoms, 192 k-points, 1,536-point k-mesh for the density of states): 9 s on 16 vCPUs (AMD EPYC).", "r²SCAN+SOC single point with density of states (8 atoms, 192 k-points, 1,536-point k-mesh for the density of states): 28 s on 16 vCPUs (AMD EPYC).", "Together these used 46 vCPU-minutes."]}}